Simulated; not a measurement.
{"formula": "AlN", "space_group": "P6_3mc", "property": "Seebeck coefficient against doping and temperature", "of": {"carriers": "electrons"}, "method": {"name": "Boltzmann equation at a constant relaxation time, on r²SCAN's bands with spin–orbit coupling", "program": "The DFT code and BoltzTraP2 26.3.1", "known_error": "In our only tests with gaps over 1 eV in r²SCAN, on three oxides and TiCoSb, whose gaps reach 2.2 eV, it fell short of all 14 measured coefficients, typically by a third."}, "notes": ["BoltzTraP2 interpolated the bands from 136 k-points that symmetry leaves distinct, and misses further points near the edges by about 1 meV.", "Each mass is that of one parabolic band with as many electrons and the same conductivity or Seebeck coefficient.", "The values without an axis are for grains of all orientations side by side.", "While one sign of carrier conducts, the coefficient depends on how the relaxation time changes with energy, and not on its length. The second set of values has scattering in proportion to the density of states, which in doped crystals missed measurements by more, nearly always falling short, and sometimes had the wrong sign.", "Doping only moves the Fermi level in the static crystal's bands, which is crude at 10²¹ per cm³. Phonon drag and polarons are left out, and whether the crystal can be so doped or so heated isn't calculated.", "The remaining notes are on the crystal's structure and ground state.", "The gap in r²SCAN is typically 20 to 30% too narrow, by our tests."], "caution": "Some of these results are doubtful; see the notes after them.", "values": {"net_doping_per_cm3": [1e+18, 1e+19, 1e+20, 1e+21], "seebeck_coefficient_microvolt_per_K": {"300 K": [-343, -160, -44, null], "600 K": [-433, -240, -85, null], "900 K": [-488, -292, -122, null]}, "seebeck_coefficient_with_scattering_by_density_of_states_microvolt_per_K": {"300 K": [-294, -121, -25, null], "600 K": [-384, -194, -52, null], "900 K": [-435, -242, -78, null]}, "seebeck_coefficient_by_axis_microvolt_per_K": {"a": {"300 K": [-343, -160, -44, null], "600 K": [-433, -240, -85, null], "900 K": [-488, -292, -122, null]}, "c": {"300 K": [-343, -160, -44, null], "600 K": [-433, -240, -85, null], "900 K": [-488, -293, -123, null]}}, "conductivity_over_relaxation_time_1e18_per_ohm_m_s": {"300 K": [0.089, 0.88, 8.1, null], "600 K": [0.086, 0.85, 8.0, null], "900 K": [0.083, 0.83, 7.8, null]}, "conductivity_over_relaxation_time_by_axis_1e18_per_ohm_m_s": {"a": {"300 K": [0.088, 0.87, 8.0, null], "600 K": [0.085, 0.84, 7.9, null], "900 K": [0.082, 0.82, 7.7, null]}, "c": {"300 K": [0.091, 0.9, 8.3, null], "600 K": [0.088, 0.88, 8.2, null], "900 K": [0.085, 0.85, 8.0, null]}}, "fermi_level_above_the_conduction_band_bottom_eV": {"300 K": [-0.04, 0.04, 0.24, null], "600 K": [-0.13, 0.0, 0.23, null], "900 K": [-0.25, -0.06, 0.21, null]}, "conductivity_mass_in_electron_masses": {"300 K": [0.32, 0.32, 0.35, null], "600 K": [0.33, 0.33, 0.35, null], "900 K": [0.34, 0.34, 0.36, null]}, "seebeck_mass_in_electron_masses": {"300 K": [0.31, 0.31, 0.32, null], "600 K": [0.31, 0.31, 0.32, null], "900 K": [0.32, 0.32, 0.33, null]}, "highest_power_factor_over_relaxation_time_1e10_W_per_m_K2_s": {"300 K": 2.3, "600 K": 6.3, "900 K": 14}, "doping_at_that_power_factor_per_cm3": {"300 K": 2e+19, "600 K": 4e+19, "900 K": 4e+20}, "seebeck_coefficient_at_that_power_factor_microvolt_per_K": {"300 K": -129, "600 K": -136, "900 K": -75}, "with_a_coefficient_of_at_least_100_microvolt_per_K": {"highest_power_factor_over_relaxation_time_1e10_W_per_m_K2_s": {"900 K": 12}, "doping_at_that_power_factor_per_cm3": {"900 K": 1e+20}, "seebeck_coefficient_at_that_power_factor_microvolt_per_K": {"900 K": -125}}, "gap_of_these_bands_eV": 4.88}, "structure": {"cell": {"a": 3.107, "c": 4.978}, "sites": [["Al", "2b", "1/3", "2/3", 0], ["N", "2b", "1/3", "2/3", 0.3816]], "relaxed_in": "r²SCAN", "starting_structure": "a measured one from the Crystallography Open Database"}, "ground_state": {"method": "r²SCAN", "program": "dft", "energy_above_hull_meV_per_atom": 0, "magnetic_order": "none"}, "notes_on_the_results": {"notes": ["The bands have a gap of 4.88 eV, against a gap of 4.88 eV without spin–orbit coupling.", "Within 0.3 eV of their bottom, the conduction bands have minima at Γ (one valley).", "A null Seebeck coefficient at one doping is where the Fermi level would lie over 0.5 eV beyond the gap, which wasn't calculated.", "The highest power factor is sought among the dopings of 10¹⁷ to 10²¹ per cm³ that give the coefficient the carriers' own sign, and leave the Fermi level within 0.5 eV of the gap. At 900 K it is still rising at one of those limits. At 900 K its coefficient is under 100 μV/K in size, so the carriers' own conduction of heat would leave a poor thermoelectric.", "The remaining notes are on the crystal's structure and ground state.", "Only estimates put some other structures of this formula higher, so one may still be lower. They rest partly on a stored DFT result in the DFT code's r²SCAN, and partly on structures that a learned potential relaxed, and DFT didn't."]}, "run_times": {"this_property": ["r²SCAN+SOC single point with band energies, 3 runs (4 atoms, 320 k-points): from 5 s (bands at 51 k-points) to 7 s (bands at 95 k-points) on 4 vCPUs, summing to 18 s.", "BoltzTraP2, band interpolation and Boltzmann transport (4 atoms, 14 bands, 136 irreducible k-points): 18 s on 4 vCPUs (AMD EPYC).", "BoltzTraP2, band interpolation and search for valleys (4 atoms, 14 bands, 136 irreducible k-points): 6 s on 4 vCPUs (AMD EPYC).", "Together these used 2.8 vCPU-minutes."]}}